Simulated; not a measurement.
{"formula": "Sc3RuIr2", "space_group": "P-3m1", "property": "optical response and colour of a metal", "method": {"name": "r²SCAN", "program": "dft", "known_error": "In our tests on 21 metals, its reflectance near 633 nm missed the measured one by 4 percentage points in the median, but by 19 to 28 in copper, TiN and AuAl₂, and in an earlier test by 38 in VN."}, "notes": ["The spectrum is that of independent particles, without local fields or spin–orbit coupling. The free electrons' damping isn't calculated, but taken as 0.1 eV. The transitions between bands are smeared by 0.1 eV, and their lifetimes, which would smooth peaks and dips, are left out.", "A reflectance is a flat surface's at normal incidence, and the colour is that of its mirror reflection in daylight. They and ε are means over polarisations. The film is free-standing and has that mean ε, and the sunlight is AM1.5G. The sphere is far smaller than the wavelength, and a value for a range is a mean over photon energy. The dip is the lowest clear local minimum from 390 to 750 nm, and its place is only rough.", "The lowest plasmon is taken as the first energy at which ε₁ rises through zero with an ε₂ under 2, or under 5 if that zero is sharp. The strongest peak of energy loss can lie far higher. Over 8 eV ε₁ often grazes zero, so the plasmon can be many eV wide, and another zero could have counted. Its energy hasn't been tested against measurement."], "values": {"unscreened_plasma_energy_of_free_electrons_eV": 6.02, "least_unscreened_plasma_energy_over_polarisations_eV": 5.94, "polarisation_of_plasmon_and_onset": "none, as they are those of the mean ε", "lowest_plasmon_eV": 11.72, "interband_onset_eV": null, "reflectance_percent": {"450 nm": 36, "550 nm": 45, "633 nm": 59, "650 nm": 60}, "permittivity_at_633_nm": {"ε1": -6.2, "ε2": 14}, "dip_in_reflectance": {"wavelength_nm": 420, "reflectance_percent": 35}, "interband_ε2": {"0.5 eV": 27, "0.75 eV": 9.6, "1 eV": 19, "1.25 eV": 32, "1.5 eV": 26, "2 eV": 13, "3 eV": 9.5, "5 eV": 17}, "plasmonic_quality_−ε1/ε2_at_633_nm": 0.45, "colour_CIELAB": {"L*": 74, "a*": 7, "b*": 13, "C*": 14}, "sunlight_absorbed_by_an_opaque_piece_percent": 41, "daylight_through_a_10_nm_film_percent": 38, "width_of_hyperbolic_range_eV": 0.0, "absorption_of_a_small_sphere_in_water_um2_per_um3": {"400 to 700 nm": 19, "700 to 1350 nm": 5.3}, "mean_interband_ε2_from_800_to_2500_nm": 22}, "structure": {"cell": {"a": 4.53, "c": 11.09}, "sites": [["Sc", "2c", 0, 0, 0.2482], ["Sc", "2d", "1/3", "2/3", 0.0829], ["Sc", "2d", "1/3", "2/3", 0.5848], ["Ru", "2d", "1/3", "2/3", 0.8325], ["Ir", "1a", 0, 0, 0], ["Ir", "1b", 0, 0, 0.5], ["Ir", "2d", "1/3", "2/3", 0.3336]], "relaxed_in": "r²SCAN", "starting_structure": "a calculated one from the Alexandria database"}, "ground_state": {"method": "r²SCAN", "program": "dft", "energy_above_hull_meV_per_atom": 0, "magnetic_order": "none"}, "notes_on_the_results": {"notes": ["The free electrons' plasma energy is 6.02 eV (6.1 across c and 5.9 along c). The mean ε₁ first rises through zero at 1.02 eV, but with an ε₂ of 25 that is too damped to count as a plasmon. The lowest zero that is sharp, or has little loss, is the plasmon at 11.72 eV.", "Up to 8 eV, the mean ε₂ of the transitions between bands has local peaks of 32 at 1.2 eV and 19 at 4.4 eV. It is already over 1 at 0.3 eV, the lowest energy that is looked at, so no onset is given. A clear window, in which it stays under 1 just above the plasmon, is looked for only where the plasmon lies under 5 eV.", "Between 0.5 and 5 eV, a small sphere of it in water absorbs with its most prominent peak at 2.27 eV, where its cross-section for each volume is 23 μm² per μm³ and ε is −0.99 + 10i. By 5 eV that cross-section has risen further, to 31. The sphere's plasmon needs ε₁ near −3.5 and a small ε₂.", "From 4.58 eV to 4.67 eV, ε₁ is negative for one polarisation and positive for another. But to count as hyperbolic it has to be larger in size than ε₂ in both, and no such range is 0.05 eV wide. Within that stretch it comes nearest at 4.62 eV, where ε is 0.61 + 19i across c and −0.67 + 19i along c."]}, "run_times": {"this_property": ["r²SCAN single point with independent-particle optics (12 atoms, 400 k-points, 203 bands, k·p interpolation between the k-points): 3.3 min on 4 vCPUs (AMD EPYC)."]}}